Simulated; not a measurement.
{"material": "amorphous B₆₂La₂₄Si₇Ti₇ oxide", "family": "silicate glasses and oxynitrides", "design": {"base": "B", "second": "Ti", "second_percent": 7, "third": "Si", "third_percent": 7, "fourth": "La", "fourth_percent": 24, "nitrogen": 0}, "nominal_atomic_percent": {"B": 24.12, "La": 9.34, "O": 61.09, "Si": 2.72, "Ti": 2.72}, "method": "The learned potential PET-MAD-S 1.6 cooled 6 melts of about 102 atoms (starting temperature 3100 to 3700 K) at 84 to 100 K/ps, with its pressure corrected to DFT's, to 45% of their starting temperature, and then to 300 K in a few ps. r²SCAN+rVV10 then relaxed each glass's atoms and volume at 0 K. Springs kept the hot anions from pairing. So fast a quench leaves more disorder than a real glass has, and the composition may really crystallise or unmix. VASP then calculated the cells in r²SCAN+rVV10 at one k-point, without spin. A learned potential proposes how the ions follow a strain or a field, and directions in which it slides are pinned. That can leave one cell's modulus a fifth too high. The moduli are Voigt's averages, an upper bound. Neighbours are counted within 1.32 times the cation's usual distance to its three nearest anions, and their means are over the cations. The mean bond length averages each kind of bond's median. The formation energy is from the elements' crystals and molecules, with no correction. The electrons' responses are plain r²SCAN's. The spectrum is of independent electrons on a finer mesh, with the empty bands raised by HSE06's shift. Tauc's line is fitted where α is 30,000 to 200,000 per cm, and no gap is given where it ends well below the cells' lowest transitions. The index is at 633 nm, from ε∞ in a finite field, with that spectrum's dispersion.", "check_against_measurements": {"summary": "Against measurements on dense films and bulk glasses of oxides and oxynitrides, this method's mean error, and its root-mean-square error in a change, were: density 1% low and 5% (45 cases); Young's modulus 18% low and 21% (29 cases); index 1% high and 3% (34 cases); dielectric constant κ 3% low and 37% (76 cases); Tauc gap 13% low and 23% (31 cases, and 1 with no value). Over amorphous materials of all sorts, they were 1% high and 2% for 50 bond lengths, and 1% high and 13% for 53 coordination numbers. No formation energy or thermal conductivity was compared.", "properties": {"density": {"bar": "met", "least_change_taken_as_resolved": "12%"}, "Young's modulus": {"bar": "missed, with an error in a change of 21% (23% among films), against a bar of 11% and 64% for predicting no change", "least_change_taken_as_resolved": "26%"}, "refractive index": {"bar": "missed, with an error in a change of 4.1% among films, against a bar of 3.5% and 19% for predicting no change", "least_change_taken_as_resolved": "7%"}, "dielectric constant κ": {"bar": "missed, with an error in a change of 37% (45% among films), against a bar of 15% and 90% for predicting no change", "least_change_taken_as_resolved": "57%"}, "Tauc gap": {"bar": "missed, with an error in a change of 23%, against a bar of 9% and 39% for predicting no change", "least_change_taken_as_resolved": "26%"}, "mean bond length": {"bar": "missed, with an error in a change of 2.7% among films, against a bar of 2% and 22% for predicting no change", "least_change_taken_as_resolved": "4%"}, "mean coordination number": {"bar": "missed, with an error in a change of 13% (15% among films), against a bar of 10% and 69% for predicting no change", "least_change_taken_as_resolved": "17%"}}}, "density_g_per_cm3": {"mean": 3.659, "standard_error": 0.062, "cells": 6}, "youngs_modulus_gpa": {"mean": 60.665, "standard_error": 4.038, "cells": 6}, "refractive_index": {"mean": 1.742, "standard_error": 0.014, "cells": 4}, "static_dielectric_constant": {"mean": 9.74, "standard_error": 0.361, "cells": 4}, "tauc_gap_ev": {"mean": 4.584, "standard_error": 0.129, "cells": 4}, "mean_coordination": {"mean": 4.506, "standard_error": 0.062, "cells": 6}, "mean_bond_length_angstrom": {"mean": 1.931, "standard_error": 0.013, "cells": 6}, "formation_energy_ev_per_atom": {"mean": -2.968, "standard_error": 0.014, "cells": 6}, "neighbours": {"B": {"O": {"number": 3.136, "median_distance_angstrom": 1.383}}, "La": {"O": {"number": 7.912, "median_distance_angstrom": 2.536}}, "O": {"B": {"number": 1.239, "median_distance_angstrom": 1.383}, "La": {"number": 1.212, "median_distance_angstrom": 2.536}, "Si": {"number": 0.172, "median_distance_angstrom": 1.622}, "Ti": {"number": 0.247, "median_distance_angstrom": 1.929}}, "Si": {"O": {"number": 4.0, "median_distance_angstrom": 1.622}}, "Ti": {"O": {"number": 5.412, "median_distance_angstrom": 1.929}}}, "spectrum": {"note": "Near and below the gap it includes the defect states that so fast a quench leaves.", "photon_energy_ev": [3.6, 4.1, 4.6, 5.1, 5.6, 6.1, 6.6, 7.1, 7.6], "epsilon_2": [0.0, 0.0, 0.024, 0.108, 0.292, 0.481, 0.827, 1.084, 1.465]}, "notes_on_the_results": {"remarks": ["HSE06's highest filled and lowest empty levels at Γ, which may be a defect's, lie 4.27, 4.56, 4.89, 4.28 eV apart in the cells. It puts the six levels on each side of the gap 1.33 eV further apart, on average, than r²SCAN does.", "Tauc's line is fitted to the cells' mean r²SCAN spectrum of independent electrons, raised by that much, where α is 30,000 to 200,000 cm⁻¹. α first reaches 10,000 cm⁻¹ at 5.00 eV and 100,000 cm⁻¹ at 6.45 eV.", "The cells' own indices are 1.707, 1.774, 1.737, 1.751, and those cells' mean density is 3.659 g/cm³."]}, "run_times": ["melt and quench on the learned potential PET-MAD-S 1.6, 6 runs (100 to 103 atoms): 4,865 to 5,686 s each on 4 vCPUs (Intel Xeon).", "r²SCAN+rVV10 relaxation in VASP, 6 runs (100 to 103 atoms): 329 to 1,357 s each on 16 vCPUs (AMD EPYC, Intel Xeon).", "r²SCAN response to a field in VASP, 4 runs (100 to 103 atoms): 1,476 to 2,745 s each on 16 vCPUs (AMD EPYC).", "r²SCAN response to a field in VASP (again, by damped steps, as the Born charges had missed their sum rule) (103 atoms): 1,845 s on 16 vCPUs (AMD EPYC).", "r²SCAN+rVV10 force constants in VASP, 4 runs (100 to 103 atoms): 649 to 1,049 s each on 16 vCPUs (AMD EPYC).", "r²SCAN+rVV10 elastic constants in VASP, 6 runs (100 to 103 atoms): 1,065 to 3,236 s each on 16 vCPUs (AMD EPYC).", "HSE06 levels in VASP, 4 runs (100 to 103 atoms): 230 to 300 s each on 16 vCPUs (AMD EPYC).", "r²SCAN optical spectrum in VASP, 4 runs (100 to 103 atoms): 559 to 912 s each on 16 vCPUs (AMD EPYC, Intel Xeon)."]}